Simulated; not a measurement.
{"formula": "KTcH2F8", "space_group": "P-1", "property": "band gap", "method": {"name": "HSE06, without phonons or spin–orbit coupling", "program": "dft", "known_error": "In our one test on a magnet of a 4d or 5d metal HSE06's gap was about 2 eV wider than the measured one, and in 44 magnetic insulators of 3d metals it missed by 0.7 eV on average."}, "notes": ["The least direct gap is taken within one spin.", "HSE06's band edges were sought on its k-mesh, at points where the ground state's bands lie at or near their edges, and where its own levels pointed to a narrower gap. So a place that symmetry doesn't fix is usually taken from those bands, and is only rough.", "Coordinates of k are in the reciprocal axes of the conventional cell.", "The remaining notes are on the crystal's structure and ground state.", "r²SCAN+rVV10 can choose the wrong magnetic order, or give one to a crystal that really has none."], "caution": "The crystal's structure or ground state is in some doubt; see the notes after the results.", "structure": {"cell": {"a": 4.732, "b": 4.843, "c": 7.547, "alpha": 91.95, "beta": 97.65, "gamma": 110.52}, "sites": [["K", "1a", 0, 0, 0], ["Tc", "1b", 0, 0, 0.5], ["H", "2i", 0.3272, 0.5481, 0.8094], ["F", "2i", 0.2175, 0.2335, 0.3379], ["F", "2i", 0.2355, 0.768, 0.5001], ["F", "2i", 0.2671, 0.2453, 0.7073], ["F", "2i", 0.3488, 0.694, 0.9042]], "relaxed_in": "r²SCAN+rVV10", "starting_structure": "a calculated one from the Alexandria database"}, "values": {"band_gap_eV": 2.37, "gap_type": "indirect", "valence_top_at": "near k = (0.11, −0.23, 0.1)", "conduction_bottom_at": "zone-boundary point k = (0.5, 0, 0)", "least_direct_gap_eV": 2.4, "least_direct_gap_at": "zone-boundary point k = (0.5, 0, −0.5)"}, "ground_state": {"method": "r²SCAN+rVV10", "program": "dft", "energy_above_hull_meV_per_atom": 29, "band_gap_eV": 0.71, "magnetic_order": "ferromagnetic", "kind_of_order_is_decided_in_this_method": false}, "notes_on_the_results": {"notes": ["Both edges belong to the majority spin.", "The remaining notes are on the crystal's structure and ground state.", "The magnetic order is undecided, since the lowest states are too close to rank with confidence."]}, "run_times": {"this_property": ["HSE06 single point with band energies (12 atoms, 48 k-points, bands at 6 k-points, spin-polarised): 31 s on 16 vCPUs (Intel Xeon)."]}}